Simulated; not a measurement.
{"formula": "CoMnS4", "space_group": "P2_1/c", "property": "Bader charges", "method": {"name": "r²SCAN, with Bader's analysis of the density", "program": "our DFT code", "known_error": "In our tests on over 100 crystals, our DFT code's and VASP's mean charges of an element differed by 0.01 e in the median, and by about 0.3 e at most, in perchlorates, where our DFT code's match a calculation with all the electrons."}, "notes": ["A Bader charge is not an oxidation state: in a salt it's usually smaller, and in an alloy it also counts how the atoms share the space.", "Our own script averages the atoms' charges, and gives any maximum of the density on a bond between two like atoms of a non-metal or metalloid to those atoms.", "Electrons between the atoms, as in an electride, count as an atom's unless the density has a maximum there.", "The remaining notes are on the crystal's structure and ground state.", "Without a U, r²SCAN can turn an insulating sulfide or selenide with moments into a metal, as r²SCAN did GaV₄S₈ in our tests, though most such metals had no gap in HSE06 either.", "r²SCAN can give a metal moments that are too large, or that the real one lacks, and can choose the wrong order."], "structure": {"cell": {"a": 6.461, "b": 4.56, "c": 6.512, "beta": 116.78}, "sites": [["Co", "2a", 0, 0, 0], ["Mn", "2d", 0.5, 0, 0.5], ["S", "4e", 0.1936, 0.1962, 0.8124], ["S", "4e", 0.3139, 0.691, 0.1915]], "relaxed_in": "r²SCAN", "starting_structure": "a calculated one from the Alexandria database"}, "values": {"mean_charges_e": {"Co": 0.75, "Mn": 1.04, "S": -0.45}, "mean_basin_volumes_Å3": {"Co": 9.6, "Mn": 9.1, "S": 16.7}}, "ground_state": {"method": "r²SCAN", "program": "our DFT code", "energy_above_hull_meV_per_atom": 112, "magnetic_order": "ferrimagnetic"}, "run_times": {"this_property": ["Our DFT code, r²SCAN single point with Bader charges (12 atoms, 576 k-points, spin-polarised): 68 s on 16 vCPUs (AMD EPYC)."]}}